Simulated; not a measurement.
{"formula": "AcTeCl", "space_group": "P4/nmm", "property": "Bader charges", "method": {"name": "r²SCAN+rVV10, with Bader's analysis of the density", "program": "our DFT code", "known_error": "In our tests on over 100 crystals, our DFT code's and VASP's mean charges of an element differed by 0.01 e in the median, and by about 0.3 e at most, in perchlorates, where our DFT code's match a calculation with all the electrons."}, "notes": ["A Bader charge is not an oxidation state: in a salt it's usually smaller, and in an alloy it also counts how the atoms share the space.", "Our own script averages the atoms' charges, and gives any maximum of the density on a bond between two like atoms of a non-metal or metalloid to those atoms.", "The values leave out spin–orbit coupling.", "The remaining notes are on the crystal's structure and ground state.", "The gap in r²SCAN+rVV10 is typically 20 to 30% too narrow, by our tests.", "With spin–orbit coupling a gap in r²SCAN+rVV10 is usually too narrow, so it needn't be nearer the real one than the gap without."], "values": {"mean_charges_e": {"Ac": 2.05, "Te": -1.24, "Cl": -0.8}, "mean_basin_volumes_Å3": {"Ac": 24.8, "Te": 42.7, "Cl": 25.0}}, "structure": {"origin_choice": 2, "cell": {"a": 4.671, "c": 8.478}, "sites": [["Ac", "2c", 0.25, 0.25, 0.2428], ["Te", "2c", 0.25, 0.25, 0.6423], ["Cl", "2a", 0.75, 0.25, 0]], "relaxed_in": "r²SCAN+rVV10", "starting_structure": "a calculated one from the Alexandria database"}, "ground_state": {"method": "r²SCAN+rVV10", "program": "our DFT code", "energy_above_hull_meV_per_atom": 0, "magnetic_order": "none"}, "run_times": {"this_property": ["Our DFT code, r²SCAN+rVV10 single point with Bader charges (6 atoms, 192 k-points): 35 s on 4 vCPUs (Intel Xeon)."]}}